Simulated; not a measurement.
{"formula": "PrNpO4", "space_group": "R-3m", "property": "refractive index and optical absorption", "method": {"name": "r²SCAN by independent particles, moved to HSE06's gap, without excitons, local fields, phonons or spin–orbit coupling", "program": "Our DFT code (and our DFT code for the ground state's spin–orbit coupling)", "known_error": "We have no test on magnets or with 4f electrons held in the core, and in our tests on 54 other crystals with direct gaps over 1.2 eV, it missed the refractive index measured below the gap by 3% on average."}, "notes": ["Spin–orbit coupling, which is left out, splits a partly filled f shell, and may change the gap and this spectrum markedly.", "The onsets share the error of HSE06's gap. We have no test on such magnets, and in our tests on four magnetic dioxides of actinides HSE06 missed the measured gap by 0.3 eV on average.", "Coordinates of k are in the reciprocal axes of the conventional cell.", "The remaining notes are on the crystal's structure and ground state.", "Pr is calculated as trivalent, with its 4f electrons held in the core, so their moment and levels are left out. Its PAW file is pslibrary's, regenerated with an added f projector that was set by agreement with VASP.", "Pr's filled 4f level can really lie above the anions' bands, and narrow the gap greatly.", "A partly filled 5f shell has several states in r²SCAN, and a calculation can end in one that is up to 0.1 eV per atom above the lowest, with another gap and another ranking of the magnetic orders.", "The ground state's moments on neptunium are the spins alone, without the orbital moments that spin–orbit coupling brings. The real moments on neptunium, and their order, may be quite different, or they may vanish.", "r²SCAN puts the filled 5f levels of neptunium too high and the empty ones too low, so the real gap may be much wider than r²SCAN's, as it was by 1.5 to 2 eV in our tests of three dioxides.", "With spin–orbit coupling a gap in r²SCAN is usually too narrow, so it needn't be nearer the real one than the gap without.", "r²SCAN can choose the wrong magnetic order, or give one to a crystal that really has none."], "caution": "The crystal's structure or ground state is in some doubt; see the notes after the results.", "structure": {"cell": {"a": 3.927, "c": 18.448}, "sites": [["Pr", "3a", 0, 0, 0], ["Np", "3b", 0, 0, 0.5], ["O", "6c", 0, 0, 0.1352], ["O", "6c", 0, 0, 0.3852]], "relaxed_in": "r²SCAN", "starting_structure": "a calculated one from the Open Quantum Materials Database"}, "values": {"refractive_index_at_long_wavelengths": 2.26, "electronic_permittivity": 5.12, "refractive_index_at_589_nm": 2.39, "refractive_index_at_589_nm_by_polarisation": {"across c": 2.41, "along c": 2.34}, "birefringence_at_long_wavelengths": 0.047, "birefringence_at_589_nm": 0.091, "abbe_number": null, "onset_of_direct_absorption_at_1_per_μm_eV": 2.63, "onset_above_band_gap_eV": 0.29, "onset_of_direct_absorption_at_10_per_μm_eV": 2.91, "direct_absorption_at_589_nm_per_μm": 0, "efficiency_of_an_ideal_solar_cell_0.5_μm_thick_by_direct_absorption_percent": 9.4}, "ground_state": {"method": "r²SCAN", "program": "Our DFT code, and our DFT code for spin–orbit coupling", "energy_above_hull_meV_per_atom": 0, "magnetic_order_without_4f_moments": "ferromagnetic", "kind_of_order_is_decided_in_this_method": false}, "notes_on_the_results": {"notes": ["Every transition is moved up by 1.80 eV, which makes the least direct gap 2.48 eV, as in HSE06. The band gap in HSE06 is 2.34 eV, and without phonons nothing is absorbed between the two.", "The transition across r²SCAN's least direct gap, at a point near k = (0.02, 0, 0.74), is forbidden or nearly so: its Kane energy 2|p|²/m is under 0.01 eV. No transition at that point up to 3.0 eV higher has a mean Kane energy of 1 eV.", "Some polarisation reaches 1 per μm at 2.56 eV, and at 2.79 eV all of them do, a spread of 0.23 eV. By axis, it is first reached at 2.58 eV across c and 2.77 eV along c.", "Up to 9 eV, the mean ε₂, smoothed by 0.1 eV, has peaks of 2.4 at 3.2 eV, 4.1 at 5.7 eV, 4.5 at 6.6 eV and 3.8 at 8.2 eV.", "The mean index rises by 0.1744 from 656 to 486 nm, for an Abbe number of 8.0, which doesn't count, since the crystal absorbs at or near those wavelengths.", "The mean indices, the absorption, its onsets and the efficiency are from n and k averaged over the three principal polarisations, whose permittivities are the eigenvalues of the complex tensor. The electronic permittivity is the mean of those eigenvalues in the static limit, and so needn't be the mean index squared.", "Sunlight (AM1.5G) offers 8.3 mA/cm² above the band gap of 2.34 eV, of which a film 500 nm thick on a mirror, with no reflection at its front, absorbs 5.0 by direct transitions. With only the radiative loss of a perfect absorber with that gap, a film's efficiency would be 9.4%. That is as uncertain as the absorption near the edge.", "The shift exceeds the gap that it corrects, so the strength of the absorption near the edge is uncertain. Where that absorption is strong, the index is uncertain too, even at long wavelengths. In a magnet one shift for all transitions is crude, and those within an ion's own shell, which colour many such crystals, are missing. Its magnetic order, with its orbitals, has less symmetry than the given structure, and so adds to any difference between polarisations. Domains, or warmth, would average that part out. With Np, spin–orbit coupling could lower the edge by anything from almost nothing to about 1.2 eV, and no value from this spectrum is corrected for that. If p, d or f levels of Np form a band edge, spin–orbit coupling mixes them, which can brighten a weak or forbidden transition, though not one that parity forbids, and can shrink the spread between polarisations. The 4f electrons of Pr are held in the core, so every transition from or to them is missing, and the real crystal can absorb light below these onsets. r²SCAN misplaces the f levels of Np, so the transitions from or to them are unreliable.", "The order of its orbitals, or a slight distortion, splits polarisations that the given structure makes alike, so the spread of the onsets is unsure, and the birefringence may owe something to that order.", "The remaining notes are on the crystal's structure and ground state.", "The gap depends on the magnetic order: on the k-points of the final runs in r²SCAN, an order with opposed spins at +6.2 meV per Np has a gap about 0.5 eV wider than the given order's.", "A distortion to a lower symmetry strains the crystal by up to 1.5% and shifts atoms by up to 0.02 Å, which is averaged out in the structure that is given.", "The earlier builds can't add it with PAW files that hold 4f electrons in the core. The runs started from the ground state's moments, but not from its filling of the f orbitals, and may have ended in another. The two runs' gaps are 0.50 eV with the coupling and 0.62 eV without it, and the gap that is given adds that change to the ground state's own. The run with the coupling was started afresh, and also from the state without it. They ended up to 13.1 meV per atom apart, and the lowest is given, though there may be lower states. The spins' common axis was held where it started, and another may be lower in energy."]}, "run_times": {"this_property": ["Our DFT code, HSE06 single point with band energies, 2 runs (6 atoms, 98 k-points, bands at 6 k-points, spin-polarised): 2.5 to 21 min each on 16 vCPUs (Intel Xeon).", "Our DFT code, PBEsol+U single point, 2 runs (6 atoms, 30 k-points, spin-polarised): 13 to 15 s each on 4 vCPUs (Intel Xeon).", "Our DFT code, PBEsol+U search for the lowest filling of the orbitals (6 atoms, 30 k-points, spin-polarised, light settings): 66 s on 4 vCPUs (Intel Xeon).", "Our DFT code, r²SCAN single point with independent-particle optics, 2 runs (6 atoms, 500 k-points, spin-polarised): 73 s (1 k-point for the optics, 26 empty bands) and 24 min (36 empty bands, k·p interpolation between the k-points) on 4 vCPUs (Intel Xeon).", "Together these used 8.1 vCPU-hours."]}}